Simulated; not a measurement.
{"material": "amorphous Zr₂₉La₂₈Mg₂₈W₁₅", "family": "amorphous metals", "design": {"base": "Mg", "second": "Zr", "second_percent": 29, "third": "La", "third_percent": 28, "fourth": "W", "fourth_percent": 15}, "nominal_atomic_percent": {"La": 28.0, "Mg": 28.0, "W": 15.0, "Zr": 29.0}, "method": "One cell of this glass, which learned potentials quenched from the melt and DFT then relaxed. One cell's values scatter about the glass's. So fast a quench leaves more disorder than a real glass has, and the composition may really crystallise or unmix. VASP then calculated the cells in r²SCAN at one k-point, without spin. A cell counts as relaxed if no force is over 0.15 eV/Å. For the moduli, our DFT code relaxed the atoms of this cell further, to a tolerance of 0.01 eV/Å, in r²SCAN at one k-point, at VASP's volume and with spin treated as in VASP. Atoms moved by up to 0.45 Å, so the moduli are of a slightly different structure from the other values'. Our DFT code then relaxed the atoms again under each of six strains, at ±1%. A cell gives no moduli if an atom then moves by over 0.15 Å. One k-point is coarse for a metal, so a finer mesh could move the moduli either way. The moduli are Voigt's averages, an upper bound. Neighbours are counted within the mean of their solid-angle shells, and their means are over the atoms. The mean bond length averages each kind of bond's median. The formation energy is from the elements' crystals and molecules, whose runs had their own cutoff and k-meshes, with no correction.", "check_against_measurements": {"summary": "Against measurements on amorphous metals, this method's mean error, and its root-mean-square error in a change, were: density 3% high and 9% (31 cases); Young's modulus 9% low and 17% (58 cases, and 2 with no value). Over amorphous materials of all sorts, they were 1% high and 2% for 50 bond lengths, and 1% high and 13% for 53 coordination numbers. No formation energy or thermal conductivity was compared. Magnetisations were compared almost only for alloys rich in Fe, Co and Ni. The spins start parallel, so a dilute alloy can keep a moment here and really be no ferromagnet, as Co₄₅Y₅₅ did, with 0.12 T. Moduli for which DFT relaxed the atoms under strain, as here, weren't compared with measurements. In those that were, a learned potential proposed how the atoms shift, which relaxes them less fully, and so gives stiffer values. So this record's method is probably further below measured moduli, on average, than that comparison shows.", "properties": {"density": {"bar": "missed, with an error in a change of 9%, against a bar of 5.5% and 80% for predicting no change", "least_change_taken_as_resolved": "10%"}, "Young's modulus": {"bar": "unchecked", "least_change_taken_as_resolved": "22%"}}}, "atoms_in_the_cell": {"La": 28, "Mg": 28, "W": 15, "Zr": 29}, "density_g_per_cm3": 6.332, "youngs_modulus_gpa": 27.352, "mean_coordination": 12.16, "mean_bond_length_angstrom": 3.336, "formation_energy_ev_per_atom": 0.191, "bulk_modulus_gpa": 45.525, "shear_modulus_gpa": 9.77, "failures": [], "structure_from_the_learned_potential": {"cubic_cell_side_angstrom": 13.894, "positions_angstrom": {"La": [[12.614, 2.009, 11.743], [8.581, 12.096, 10.258], [7.711, 7.732, 3.427], [9.018, 9.955, 5.184], [5.37, 10.169, 5.492], [13.009, 5.279, 7.056], [5.018, 11.753, 8.498], [10.619, 5.397, 4.19], [2.93, 0.45, 8.085], [0.371, 8.512, 12.294], [6.491, 11.625, 2.037], [1.944, 2.159, 5.392], [2.248, 2.46, 11.57], [7.064, 1.681, 2.243], [6.151, 5.505, 1.418], [5.877, 1.366, 10.13], [1.35, 7.65, 8.378], [9.224, 13.224, 3.274], [3.018, 11.274, 0.204], [5.863, 0.568, 5.453], [1.356, 0.108, 13.531], [5.752, 7.865, 10.877], [0.717, 12.428, 10.438], [2.411, 6.294, 2.308], [8.143, 4.701, 8.884], [4.408, 7.45, 7.993], [13.4, 4.919, 10.494], [7.016, 3.148, 12.56]], "Mg": [[3.602, 7.924, 13.524], [4.503, 8.726, 2.479], [2.942, 9.845, 10.445], [12.453, 2.321, 5.554], [3.887, 13.02, 11.34], [7.219, 4.345, 4.635], [7.357, 6.93, 6.533], [4.877, 4.571, 10.111], [4.575, 0.923, 13.785], [2.603, 6.234, 11.023], [3.855, 4.782, 13.196], [5.97, 10.911, 12.279], [4.413, 3.502, 3.714], [2.258, 5.43, 5.632], [7.418, 9.413, 8.232], [8.367, 1.164, 8.057], [11.725, 11.278, 2.298], [2.401, 2.894, 1.428], [5.063, 3.757, 6.98], [10.297, 7.388, 7.056], [13.688, 1.609, 8.338], [7.281, 13.679, 13.064], [2.271, 4.105, 8.422], [7.926, 12.31, 6.916], [8.099, 6.322, 12.453], [9.251, 2.206, 5.299], [10.944, 2.804, 8.62], [4.873, 6.464, 4.738]], "W": [[10.964, 5.754, 9.477], [11.447, 11.183, 5.256], [13.47, 10.186, 9.126], [1.262, 13.188, 4.893], [3.626, 12.797, 5.519], [0.399, 1.163, 2.777], [13.884, 10.77, 4.394], [12.185, 8.043, 9.332], [0.551, 12.397, 2.242], [13.413, 2.409, 0.697], [12.282, 0.006, 0.972], [9.222, 9.761, 1.516], [11.644, 13.29, 12.28], [11.518, 9.131, 0.364], [12.673, 6.972, 1.443]], "Zr": [[11.647, 13.173, 9.54], [0.434, 9.232, 1.893], [10.033, 1.62, 0.028], [11.47, 10.341, 11.277], [13.763, 6.982, 4.14], [9.993, 4.137, 11.693], [9.92, 12.052, 13.797], [11.209, 2.151, 2.73], [13.288, 11.396, 13.603], [11.436, 8.616, 3.396], [13.008, 9.072, 6.517], [8.77, 3.998, 1.689], [11.485, 4.489, 0.604], [6.772, 8.629, 0.471], [0.519, 5.177, 13.768], [8.829, 9.342, 12.612], [11.435, 7.061, 12.253], [12.437, 13.515, 4.158], [9.444, 7.922, 9.968], [13.695, 4.106, 2.914], [2.724, 10.966, 3.54], [2.103, 8.458, 5.03], [9.453, 1.023, 11.067], [2.055, 10.807, 6.826], [13.349, 12.355, 7.102], [10.622, 13.554, 6.683], [9.69, 7.038, 1.02], [10.776, 10.56, 8.105], [3.163, 0.033, 2.825]]}}, "structure_relaxed_by_dft": {"cubic_cell_side_angstrom": 13.778, "positions_angstrom": {"La": [[12.386, 2.049, 11.589], [8.454, 12.018, 10.216], [7.719, 7.55, 3.309], [8.784, 9.828, 5.185], [5.221, 10.208, 5.368], [12.852, 5.226, 6.941], [4.988, 11.612, 8.492], [10.497, 5.296, 4.153], [2.905, 0.388, 8.088], [0.288, 8.482, 12.207], [6.436, 11.563, 1.929], [1.822, 2.18, 5.261], [2.054, 2.495, 11.452], [6.909, 1.638, 2.251], [6.018, 5.31, 1.417], [5.711, 1.492, 9.909], [1.419, 7.715, 8.355], [9.156, 13.0, 3.293], [3.082, 11.114, 0.308], [5.877, 0.708, 5.481], [1.363, 0.022, 13.374], [5.906, 7.588, 10.935], [0.934, 12.353, 10.373], [2.394, 6.276, 2.373], [7.963, 4.471, 8.393], [4.54, 7.496, 7.992], [13.452, 4.946, 10.478], [6.954, 3.222, 12.356]], "Mg": [[3.608, 7.849, 13.455], [4.526, 8.665, 2.442], [3.144, 9.723, 10.634], [12.245, 2.292, 5.479], [4.111, 12.943, 11.418], [7.093, 4.31, 4.65], [7.374, 6.969, 6.466], [4.66, 4.565, 9.95], [4.464, 1.267, 13.637], [2.64, 6.331, 11.008], [3.757, 4.699, 13.055], [5.958, 10.715, 12.175], [4.32, 3.482, 3.729], [2.314, 5.434, 5.683], [7.469, 9.375, 8.266], [8.287, 1.063, 8.01], [11.735, 11.212, 2.222], [2.348, 2.894, 1.374], [4.859, 3.832, 6.851], [10.282, 7.393, 6.918], [13.527, 1.487, 8.168], [7.031, 13.648, 12.866], [2.179, 3.956, 8.332], [7.891, 12.197, 6.874], [8.177, 6.168, 12.714], [9.144, 2.188, 5.249], [10.839, 2.678, 8.45], [4.867, 6.478, 4.74]], "W": [[10.931, 5.633, 9.169], [11.22, 11.073, 5.109], [13.316, 10.187, 9.157], [1.268, 13.093, 4.861], [3.597, 12.796, 5.557], [0.416, 1.112, 2.693], [13.722, 10.688, 4.36], [12.142, 7.974, 9.266], [0.558, 12.279, 2.214], [13.289, 2.373, 0.582], [12.134, 0.006, 0.911], [9.307, 9.808, 1.802], [11.481, 13.133, 12.222], [11.364, 9.094, 0.349], [12.575, 6.91, 1.457]], "Zr": [[11.555, 12.977, 9.507], [0.546, 9.148, 1.898], [9.817, 1.531, 13.766], [11.246, 10.2, 11.189], [13.683, 6.867, 4.2], [9.862, 4.282, 11.23], [9.707, 11.872, 13.714], [11.118, 2.031, 2.642], [13.206, 11.245, 13.408], [11.407, 8.579, 3.529], [12.922, 9.016, 6.514], [8.73, 3.95, 1.689], [11.319, 4.389, 0.398], [6.846, 8.618, 0.477], [0.505, 5.265, 13.677], [8.863, 9.062, 12.474], [11.352, 6.95, 12.11], [12.366, 13.398, 4.116], [9.282, 7.517, 9.81], [13.498, 4.123, 2.766], [2.732, 10.888, 3.529], [2.028, 8.443, 4.996], [9.377, 1.051, 10.933], [1.979, 10.759, 6.816], [13.185, 12.224, 7.045], [10.582, 13.492, 6.635], [9.794, 6.998, 1.19], [10.668, 10.437, 8.066], [3.19, 0.085, 2.828]]}}, "run_times": ["tight r²SCAN relaxation in our DFT code, 6 runs (100 atoms): 86 to 306 s each on 16 vCPUs (AMD EPYC, Intel Xeon).", "r²SCAN relaxations in our DFT code at a strain of each sign, 12 runs (100 atoms): 105 to 399 s each on 16 vCPUs (AMD EPYC, Intel Xeon)."]}